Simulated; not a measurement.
{"formula": "La3BSe6", "space_group": "Cmc2_1", "property": "orbital make-up of the electronic states", "method": {"name": "r²SCAN+rVV10, with Löwdin's projections of the states", "program": "our DFT code", "known_error": "In our tests on 61 crystals, our DFT code and VASP agreed within 0.05 eV on a centre and 1 point on a share nine times in ten, but another choice of orbitals often changes a share by 10 to 60% of itself, and typically moves a centre by 0.1 eV, or by 0.3 for an early metal's d and 0.7 for a metal's p."}, "notes": ["Our DFT code projects the states on free atoms' orbitals, made orthogonal by Löwdin's method, and our own script averages over energy, so counts and shares are approximate.", "A shell's centre is the mean energy of the middle 80% of its filled states, over all its element's atoms, and its marks are the means around their 10% and 90% points. Its count includes its share of the bonds, so a formally empty shell has one too.", "Energies are from the valence-band top, and states are counted down to −12 eV, or −17 for La 5d, B 2p and Se 4p. A shell may have gaps between its marks, so its centre is a mean and needn't be a level. Weight in a distant band can pull a mark far out, and the centre too.", "The shares of the highest filled and the lowest empty state are means over any states that are degenerate with them. Those within 0.3 eV can differ, since a flatter band nearby can outweigh that state.", "The rest of the states lies in shells that aren't named, such as most elements' outer s, or in no orbital, as between the atoms. Most metals' empty p shells aren't projected on, so their neighbours' counts and shares take in part of that weight.", "The d shell of La is wide enough to take in part of the neighbours' states, so its weight in the filled states can be too high.", "The f shell of La is empty in the free atom, so its count is mixed in from other states, and its weight in the filled states depends much on the projection.", "r²SCAN puts the empty f levels of La too low, so their share of the lowest empty states can be too high.", "These states are calculated without spin–orbit coupling, which would split Se 4p.", "The remaining notes are on the crystal's structure and ground state.", "The gap in r²SCAN+rVV10 is typically 20 to 30% too narrow, by our tests."], "values": {"filled_shells": {"La 5d": {"electrons_per_atom": 1.8, "centre_eV": null, "lower_mark_eV": null, "upper_mark_eV": -0.9}, "La 4f": {"electrons_per_atom": 0.2, "centre_eV": -1.16, "lower_mark_eV": -3.2, "upper_mark_eV": -0.3}, "B 2p": {"electrons_per_atom": 2.3, "centre_eV": null, "lower_mark_eV": null, "upper_mark_eV": -2.4}, "Se 4p": {"electrons_per_atom": 4.5, "centre_eV": -1.98, "lower_mark_eV": -4.5, "upper_mark_eV": -0.6}}, "shares_within_0.3_eV_of_the_valence_band_top_percent": {"Se 4p": 82, "La 5d": 10, "La 4f": 6, "the rest": 2}, "shares_within_0.3_eV_of_the_conduction_band_bottom_percent": {"La 5d": 62, "La 4f": 12, "Se 4p": 9, "B 2p": 2, "the rest": 15}, "shares_of_the_highest_filled_state_percent": {"Se 4p": 84, "La 5d": 7, "La 4f": 6, "the rest": 2}, "shares_of_the_lowest_empty_state_percent": {"La 5d": 72, "La 4f": 7, "Se 4p": 7, "B 2p": 1, "the rest": 13}}, "structure": {"cell": {"a": 11.532, "b": 14.135, "c": 6.804}, "sites": [["La", "4a", 0, 0.1066, 0], ["La", "8b", 0.1825, 0.3983, 0.0835], ["B", "4a", 0, 0.3055, 0.6338], ["Se", "4a", 0, 0.2902, 0.3267], ["Se", "4a", 0, 0.4462, 0.7426], ["Se", "8b", 0.148, 0.2463, 0.7603], ["Se", "8b", 0.1601, 0.0258, 0.2945]], "relaxed_in": "r²SCAN+rVV10", "starting_structure": "a calculated one from the Alexandria database"}, "ground_state": {"method": "r²SCAN+rVV10", "program": "our DFT code", "energy_above_hull_meV_per_atom": 118, "magnetic_order": "none"}, "notes_on_the_results": {"notes": ["Part of La 5d lies far down, among the s bands, which pull its lower mark down to −10.9 eV, and can pull its centre too, which comes out at −2.91 eV, so neither is given as a value.", "Part of B 2p lies far down, among the s bands, which pull its lower mark down to −12.2 eV, and can pull its centre too, which comes out at −5.70 eV, so neither is given as a value."]}, "run_times": {"this_property": ["Our DFT code, r²SCAN+rVV10 single point with density of states (20 atoms, 36 k-points, 392-point k-mesh for the density of states): 69 s on 16 vCPUs (AMD EPYC)."]}}